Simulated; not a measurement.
{"formula": "C18H36F6N4NiO6S4", "space_group": "P-1", "property": "relaxed structure and formation energy", "method": {"name": "r²SCAN+rVV10", "program": "dft", "known_error": "On molecular and organic crystals with hydrogen in our tests, none with a Hubbard U, it put 14 formation energies 0.1 eV per atom below their measured enthalpies, and made volumes 5% too small, on average. Its competing phases and elements may have used any of our builds. Put on one zero, their energies agreed within 0.13 meV per atom in nine of ten, but about one magnetic run in fifty ended in another state."}, "notes": ["The hull is built from a list of measured and predicted phases of these elements, in the same method. Most of those were relaxed by a learned potential and then loosely by DFT, which in a few left the potential's cell as it was.", "In our tests the cohesive energies of 22 transition metals missed by 0.4 eV per atom on average, and a compound carries its elements' errors in proportion.", "The formation energy leaves out zero-point energy, which matters with so much hydrogen, and in our tests those of compounds rich in N–H bonds lay 0.06 to 0.19 eV per atom below their measured enthalpies.", "The cohesive energy is relative to free atoms, and not to free molecules.", "An organic compound can lie far above the hull and still keep, since its bonds change only over high barriers.", "The groups are judged by their atoms' distances, and leave out bonds to metals.", "A label such as N1 counts that element's sites, in the structure's order.", "Our list of phases has no other structure of this formula, so none was compared.", "In a crystal of molecules, the gap in r²SCAN+rVV10 was typically 35 to 45% narrower than by G₀W₀ in our tests."], "values": {"formation_energy_eV_per_atom": -0.474, "energy_above_hull_meV_per_atom": 233, "cohesive_energy_eV_per_atom": 4.23, "band_gap_eV": 2.29, "gap_is_direct": false, "least_direct_gap_eV": 2.3, "density_g_per_cm3": 1.77, "volume_Å3_per_atom": 8.81, "magnetic_order": "none", "covalent_groups_of_non_metals_per_formula_unit": {"C16H36N4S2": 1, "CF3O3S": 2}, "dimensions_of_bonding": 0, "is_polar": false, "nearest_neighbours_Å": {"N–H": 1.03, "H–C": 1.09, "C–F": 1.34, "O–S": 1.45, "N–C": 1.48, "C–S": 1.81, "N–Ni": 1.93}, "neighbours": {"N1": "3 C (2 at 1.49 and 1 at 1.50 Å) and 1 Ni at 1.96 Å", "N2": "1 H at 1.03 Å, 2 C at 1.48 Å (C–N–C 110°) and 1 Ni at 1.93 Å", "H1, H2, H3, H4, H5, H6, H7, H8, H9, H10, H11, H12, H14, H15, H16, H17 and H18": "1 C at 1.09 to 1.10 Å", "H13": "1 N at 1.03 Å, facing 1 O at 1.89 Å (N–H···O 164°)", "Ni": "4 N (2 at 1.93 and 2 at 1.96 Å) [NiN₄ square]", "C1, C3, C5, C6 and C7": "2 H at 1.09 to 1.10 Å (107 to 108° apart), 1 N at 1.48 to 1.50 Å and 1 C at 1.50 to 1.53 Å (N–C–C 107 to 116°)", "C2": "2 H at 1.09 Å (109° apart), 1 C at 1.53 Å and 1 S at 1.81 Å (C–C–S 111°)", "C4": "2 H at 1.09 Å (106° apart) and 2 C at 1.51 Å (C–C–C 112°)", "C8": "3 F at 1.34 Å and 1 S at 1.84 Å", "C9": "3 H at 1.09 Å and 1 S at 1.81 Å", "O1, O2 and O3": "1 S at 1.45 to 1.46 Å", "S1": "2 C at 1.81 Å (101° apart)", "S2": "3 O (2 at 1.45 and 1 at 1.46 Å) and 1 C at 1.84 Å", "F1, F2 and F3": "1 C at 1.34 Å"}, "lowest_mixture_of_other_formulas": [{"formula": "H2O", "space_group": "R-3", "share_of_atoms": 0.24, "formation_energy_eV_per_atom": -1.067, "structure_is_from": "the Materials Project"}, {"formula": "C", "share_of_atoms": 0.22}, {"formula": "NH4HF2", "space_group": "Pmna", "share_of_atoms": 0.213, "formation_energy_eV_per_atom": -1.183, "structure_is_from": "the Materials Project"}, {"formula": "NH4F", "space_group": "P-43m", "share_of_atoms": 0.16, "formation_energy_eV_per_atom": -0.962, "structure_is_from": "our own calculations"}, {"formula": "CH4", "space_group": "I-43m", "share_of_atoms": 0.1, "formation_energy_eV_per_atom": -0.258, "structure_is_from": "the Materials Project"}, {"formula": "NiS2", "space_group": "Pa-3", "share_of_atoms": 0.04, "formation_energy_eV_per_atom": -0.46, "structure_is_from": "the Materials Project"}, {"formula": "S", "share_of_atoms": 0.027}], "energy_above_that_mixture_meV_per_atom": 233}, "structure": {"cell": {"a": 8.892, "b": 9.138, "c": 9.733, "alpha": 73.21, "beta": 70.3, "gamma": 64.18}, "sites": [["N", "2i", 0.0274, 0.8593, 0.1918], ["N", "2i", 0.2103, 0.8358, 0.9109], ["H", "2i", 0.0108, 0.8482, 0.4154], ["H", "2i", 0.0491, 0.537, 0.3517], ["H", "2i", 0.0528, 0.2897, 0.8737], ["H", "2i", 0.0849, 0.9989, 0.2884], ["H", "2i", 0.118, 0.3173, 0.5387], ["H", "2i", 0.1194, 0.7306, 0.8066], ["H", "2i", 0.201, 0.8791, 0.5536], ["H", "2i", 0.2041, 0.6057, 0.0294], ["H", "2i", 0.2186, 0.1435, 0.7687], ["H", "2i", 0.2348, 0.6459, 0.2603], ["H", "2i", 0.2893, 0.9765, 0.6171], ["H", "2i", 0.2846, 0.8211, 0.1609], ["H", "2i", 0.3023, 0.8869, 0.8788], ["H", "2i", 0.3432, 0.6862, 0.7472], ["H", "2i", 0.4048, 0.6225, 0.9902], ["H", "2i", 0.4494, 0.2083, 0.6626], ["H", "2i", 0.4443, 0.2782, 0.4717], ["H", "2i", 0.4776, 0.6315, 0.4421], ["Ni", "1a", 0, 0, 0], ["C", "2i", 0.0102, 0.0572, 0.6826], ["C", "2i", 0.0799, 0.3673, 0.6398], ["C", "2i", 0.0874, 0.2338, 0.7771], ["C", "2i", 0.1888, 0.926, 0.6498], ["C", "2i", 0.2128, 0.7473, 0.1674], ["C", "2i", 0.217, 0.784, 0.7772], ["C", "2i", 0.2658, 0.6881, 0.0238], ["C", "2i", 0.2785, 0.2418, 0.0584], ["C", "2i", 0.428, 0.3149, 0.5746], ["O", "2i", 0.1923, 0.1701, 0.3439], ["O", "2i", 0.35, 0.3563, 0.2336], ["O", "2i", 0.5014, 0.9369, 0.7831], ["S", "2i", 0.2175, 0.4744, 0.6217], ["S", "2i", 0.3355, 0.204, 0.2341], ["F", "2i", 0.1277, 0.3692, 0.0555], ["F", "2i", 0.2624, 0.1086, 0.0424], ["F", "2i", 0.3983, 0.2761, 0.9419]], "relaxed_in": "r²SCAN+rVV10", "before_relaxation": {"source": "a measured one from the Crystallography Open Database", "space_group": "P-1", "cell": {"a": 9.066, "b": 9.318, "c": 9.914, "alpha": 72.57, "beta": 70.02, "gamma": 63.97}, "sites": [["N", "2i", 0.0254, 0.8592, 0.1904], ["N", "2i", 0.2057, 0.8365, 0.913], ["H", "2i", 0.0035, 0.8569, 0.4028], ["H", "2i", 0.0352, 0.5572, 0.3529], ["H", "2i", 0.0607, 0.2822, 0.8621], ["H", "2i", 0.0747, 0.9891, 0.2911], ["H", "2i", 0.1205, 0.3149, 0.5534], ["H", "2i", 0.1251, 0.7411, 0.8043], ["H", "2i", 0.2008, 0.8889, 0.5668], ["H", "2i", 0.2033, 0.6154, 0.0339], ["H", "2i", 0.2075, 0.1522, 0.7667], ["H", "2i", 0.2227, 0.6525, 0.247], ["H", "2i", 0.2706, 0.9765, 0.6332], ["H", "2i", 0.2792, 0.8035, 0.1623], ["H", "2i", 0.2891, 0.8795, 0.8847], ["H", "2i", 0.3247, 0.701, 0.7511], ["H", "2i", 0.3833, 0.6306, 0.9976], ["H", "2i", 0.4292, 0.2136, 0.6426], ["H", "2i", 0.4452, 0.3, 0.4752], ["H", "2i", 0.4904, 0.6501, 0.4207], ["Ni", "1a", 0, 0, 0], ["C", "2i", 0.0105, 0.0595, 0.6863], ["C", "2i", 0.0829, 0.3643, 0.6409], ["C", "2i", 0.0895, 0.2319, 0.7769], ["C", "2i", 0.1847, 0.929, 0.6546], ["C", "2i", 0.2076, 0.7464, 0.1659], ["C", "2i", 0.2128, 0.7869, 0.7808], ["C", "2i", 0.2591, 0.6894, 0.025], ["C", "2i", 0.2824, 0.2393, 0.0633], ["C", "2i", 0.4238, 0.3158, 0.5745], ["O", "2i", 0.2019, 0.1628, 0.3414], ["O", "2i", 0.3463, 0.3529, 0.233], ["O", "2i", 0.4999, 0.9313, 0.7847], ["S", "2i", 0.2169, 0.4696, 0.6233], ["S", "2i", 0.3381, 0.202, 0.2335], ["F", "2i", 0.134, 0.3623, 0.0585], ["F", "2i", 0.2683, 0.1093, 0.0455], ["F", "2i", 0.3977, 0.2766, 0.9481]]}}, "measured": ["Measured at 173 K: a = 9.066 Å, b = 9.318 Å, c = 9.914 Å, α = 72.57°, β = 70.02° and γ = 63.97° (Inorganic Chemistry, 2012; COD 4329076). The relaxed volume is 5.1% smaller. In the measured cell, the relaxed fractional coordinates put every atom but H within 0.09 Å of its measured place, and every H within 0.30 Å. A measured place of H is often rough, above all where it was found with X-rays, which hardly see H and put it too near the atom that it is bonded to."], "notes_on_the_results": {"notes": ["DFT reaches this structure both by itself and after a learned potential has taken the relaxation's first steps. No distortion of lower symmetry was looked for, except any that an order of spins or orbitals brings, so the crystal may be unstable against one.", "Its volume ends 5% smaller than in the measured structure from which it began. The calculation leaves out thermal and zero-point expansion.", "The strongest bonds, judged by their lengths, form separate NiC₁₆N₄H₃₆S₂ and CF₃SO₃ groups, and the shortest contact between those is H–O at 1.89 Å. Between atoms other than H it is F–F at 2.73 Å.", "The formation energy is relative to N₂ molecules, H₂ molecules, ferromagnetic fcc Ni, graphite, O₂ molecules, orthorhombic S₈ and F₂ molecules.", "The NH₄F in the mixture lies 11 meV per atom below a measured form, which is in space group P6_3mc (COD 2107259).", "No moments survive from a start with parallel spins.", "The band gap is indirect, from the zone-boundary point k = (0, 0.5, 0) to the zone-boundary point k = (0.5, 0.5, 0.5). The least direct gap lies at the zone-boundary point k = (0.5, 0.5, 0.5). Here k is in the reciprocal axes of the conventional cell."]}, "run_times": {"relaxation_and_ground_state": ["The learned potential PET-OMat, first guess at the structure, which DFT may not use (75 atoms): 53 s on 4 vCPUs (AMD EPYC).", "r²SCAN+rVV10 single point, 2 runs (75 atoms, 18 k-points, spin-polarised): 24 to 72 s each on 16 vCPUs (Intel Xeon).", "r²SCAN+rVV10 relaxation, 3 runs (75 atoms): from 26 s (12 k-points, 9 steps) to 47 s (18 k-points, 13 steps) on 16 vCPUs (AMD EPYC), summing to 1.7 min.", "r²SCAN+rVV10 single point with band energies, 2 runs (75 atoms, 18 k-points): 30 s (bands at 97 k-points) and 39 s (bands at 45 k-points) on 16 vCPUs.", "Together these used 75 vCPU-minutes."]}}